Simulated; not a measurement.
{"formula": "Y3Co2Ag", "space_group": "P4/mmm", "property": "plasma frequency and Fermi velocity", "method": {"name": "r²SCAN", "program": "The DFT code and BoltzTraP2 26.3.1", "known_error": "In our tests on 28 metals, its plasma frequencies missed the measured ones by 13% in the median and were mostly too high, most of all in the magnets Fe and FeSn, at 1.7 and 2.6 times the measured."}, "notes": ["BoltzTraP2 interpolated the bands from 570 irreducible k-points. The sums over the Fermi surface are at 300 K, without spin–orbit coupling. The plasma frequency is Drude's, unscreened. All electrons are taken to have one mean free path λ, which isn't calculated. Correlations that make electrons heavier are left out.", "These are the figures of the magnetic order that is given, and can change much with that order.", "The remaining notes are on the crystal's structure and ground state.", "r²SCAN can give a metal moments that are too large, or that the real one lacks, and can choose the wrong order."], "values": {"plasma_frequency_eV": 3.26, "rms_fermi_velocity_1e5_m_per_s": 4.28, "resistivity_times_mean_free_path_1e-16_ohm_m2": 21.0, "lowest_plasma_frequency_eV": 1.88, "highest_plasma_frequency_eV": 3.77, "resistivity_times_mean_free_path_along_best_axis_1e-16_ohm_m2": 16.2, "resistivity_times_mean_free_path_along_worst_axis_1e-16_ohm_m2": 51.6}, "structure": {"cell": {"a": 3.429, "c": 10.695}, "sites": [["Y", "1a", 0, 0, 0], ["Y", "2g", 0, 0, 0.3123], ["Co", "2h", 0.5, 0.5, 0.1621], ["Ag", "1d", 0.5, 0.5, 0.5]], "relaxed_in": "r²SCAN", "starting_structure": "a calculated one from the Alexandria database"}, "ground_state": {"method": "r²SCAN", "program": "dft", "energy_above_hull_meV_per_atom": 0, "magnetic_order": "antiferromagnetic"}, "notes_on_the_results": {"notes": ["The plasma frequency is 3.77 eV in the ab plane and 1.88 along c, with a root mean square of 3.26. On their own k-mesh, these sums have 0.47 states per eV and atom at the Fermi level.", "The resistivity times λ is 16.2 × 10⁻¹⁶ Ω m² in the ab plane and 51.6 along c, with a harmonic mean of 21.0."]}, "run_times": {"this_property": ["r²SCAN single point with band energies, 7 runs (12 atoms, 392 k-points, spin-polarised): from 22 s (bands at 56 k-points) to 60 s (bands at 320 k-points) on 16 vCPUs (AMD EPYC), summing to 5.1 min.", "BoltzTraP2, band interpolation and Boltzmann transport, 4 runs (12 atoms, 14 bands): from 5 s (56 irreducible k-points) to 9 s (570 irreducible k-points) on 4 vCPUs (AMD EPYC), summing to 25 s.", "Together these used 83 vCPU-minutes."]}}